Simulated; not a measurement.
{"formula": "RbLu(SO4)2", "space_group": "P2/c", "property": "refractive index and optical absorption", "method": {"name": "r²SCAN by independent particles, moved to HSE06's gap, without excitons, local fields, phonons or spin–orbit coupling", "program": "dft", "known_error": "In our tests on 54 crystals with direct gaps over 1.2 eV, it missed the refractive index measured below the gap by 3% on average, while Abbe numbers were about a quarter too high, and absorption near the edge was often only half the measured."}, "notes": ["r²SCAN puts lutetium's filled 4f level too high, so it may form the valence top here or mix into it, where a real crystal's doesn't.", "The onsets share the error of HSE06's gap. In our tests on 19 crystals other than halides to which it gave over 6 eV, HSE06 missed the measured gap, mostly an edge of absorption, by 0.65 eV on average, and was usually too narrow.", "The remaining notes are on the crystal's structure and ground state.", "The gap in r²SCAN is typically 20 to 30% too narrow, by our tests."], "structure": {"cell": {"a": 8.791, "b": 5.081, "c": 7.591, "beta": 95.73}, "sites": [["Rb", "2e", 0, 0.1866, 0.25], ["Lu", "2f", 0.5, 0.1025, 0.25], ["S", "4g", 0.286, 0.3228, 0.8424], ["O", "4g", 0.1441, 0.3166, 0.9234], ["O", "4g", 0.2812, 0.1515, 0.6832], ["O", "4g", 0.3257, 0.4044, 0.2971], ["O", "4g", 0.4191, 0.2077, 0.9597]], "relaxed_in": "r²SCAN", "starting_structure": "a calculated one from the Materials Project"}, "values": {"refractive_index_at_long_wavelengths": 1.63, "electronic_permittivity": 2.66, "refractive_index_at_589_nm": 1.64, "refractive_index_at_589_nm_by_polarisation": {"at 24° from c": 1.62, "along b": 1.65, "at 18° from a": 1.66}, "birefringence_at_long_wavelengths": 0.042, "birefringence_at_589_nm": 0.044, "abbe_number": 78, "onset_of_direct_absorption_at_1_per_μm_eV": 8.36, "onset_above_band_gap_eV": 0.39, "onset_of_direct_absorption_at_10_per_μm_eV": 8.44, "direct_absorption_at_589_nm_per_μm": 0, "efficiency_of_an_ideal_solar_cell_0.5_μm_thick_by_direct_absorption_percent": 0.0}, "ground_state": {"method": "r²SCAN", "program": "dft", "energy_above_hull_meV_per_atom": 0, "magnetic_order": "none"}, "notes_on_the_results": {"notes": ["Every transition is moved up by 1.17 eV, which makes the least direct gap 7.99 eV, as in HSE06. That is also its band gap, to within 0.02 eV.", "The transition across r²SCAN's least direct gap, at Γ, is forbidden or nearly so: its Kane energy 2|p|²/m is under 0.01 eV. The first transition at that point whose mean Kane energy is 1 eV or more lies 1.20 eV higher.", "Direct absorption that is under 1 per μm, but can still matter in a thick piece, begins at the least direct gap of 7.99 eV.", "The polarisations' onsets lie close together: their spread, from where one reaches 1 per μm to where all do, is 0.06 eV.", "Up to 15 eV, the mean ε₂, smoothed, has peaks of 2.9 at 10.1 eV and 3.8 at 12.0 eV."]}, "run_times": {"this_property": ["HSE06 single point with band energies (24 atoms, 18 k-points, bands at 7 k-points): 48 s on 16 vCPUs (AMD EPYC).", "r²SCAN single point with independent-particle optics, 2 runs (24 atoms, 54 k-points): 35 s (1 k-point for the optics, 64 empty bands) and 16 min (93 empty bands) on 4 vCPUs (AMD EPYC).", "Together these used 80 vCPU-minutes."]}}